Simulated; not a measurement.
{"formula": "C7H8O3", "space_group": "P-1", "property": "spin–orbit splittings at the band edges", "method": {"name": "r²SCAN with spin–orbit coupling", "program": "dft", "known_error": "In our tests on 11 semiconductors with no atom heavier than tellurium, r²SCAN's split-off energies were typically 5% under the measured ones (in Carrier and Wei, arXiv:cond-mat/0403409), while its gaps are usually too narrow, and its spin splittings have had only one test against measurement (Sakano et al., arXiv:1205.3005)."}, "notes": ["The bands, and so the gap, were made self-consistent with spin–orbit coupling, with no atom moved.", "The crystal has an inversion, which with time reversal keeps every level twofold, so no band's spins are split.", "Coordinates of k are in the reciprocal axes of the conventional cell.", "The remaining notes are on the crystal's structure and ground state.", "In a crystal of molecules, the gap in r²SCAN+rVV10 was typically 35 to 45% narrower than by G₀W₀ in our tests."], "structure": {"cell": {"a": 7.006, "b": 7.344, "c": 7.529, "alpha": 60.94, "beta": 66.88, "gamma": 74.44}, "sites": [["C", "2i", 0.0365, 0.1857, 0.1775], ["C", "2i", 0.1309, 0.2763, 0.9645], ["C", "2i", 0.1536, 0.7446, 0.1116], ["C", "2i", 0.1696, 0.8769, 0.7393], ["C", "2i", 0.2379, 0.684, 0.2876], ["C", "2i", 0.2589, 0.8401, 0.8987], ["C", "2i", 0.3562, 0.4653, 0.3408], ["H", "2i", 0.1186, 0.1526, 0.2871], ["H", "2i", 0.1096, 0.6878, 0.4279], ["H", "2i", 0.2871, 0.3241, 0.8883], ["H", "2i", 0.2548, 0.3478, 0.3923], ["H", "2i", 0.3404, 0.8002, 0.2379], ["H", "2i", 0.4205, 0.4176, 0.4694], ["H", "2i", 0.4842, 0.4622, 0.2003], ["H", "2i", 0.4899, 0.0444, 0.3196], ["O", "2i", 0.0398, 0.3142, 0.8215], ["O", "2i", 0.2684, 0.9594, 0.5442], ["O", "2i", 0.4484, 0.9, 0.8372]], "relaxed_in": "r²SCAN+rVV10", "starting_structure": "a measured one from the Crystallography Open Database"}, "values": {"r²SCAN_gap_without_the_coupling_eV": 3.31, "r²SCAN_gap_with_the_coupling_eV": 3.31, "valence_top_at": "near k = (−0.04, 0.5, 0.42)", "conduction_bottom_at": "zone-boundary point k = (0.5, 0.5, 0)", "valence_spin_splitting_meV": 0, "valence_spin_splitting_coefficient_α_eV_Å": 0, "conduction_spin_splitting_meV": 0, "conduction_spin_splitting_coefficient_α_eV_Å": 0}, "ground_state": {"method": "r²SCAN+rVV10", "program": "dft", "energy_above_hull_meV_per_atom": 227, "magnetic_order": "none"}, "notes_on_the_results": {"notes": ["Without the coupling, neither edge is a threefold level that lies clear of the other bands, so no split-off energy is given.", "The remaining notes are on the crystal's structure and ground state.", "Its volume ends 10% smaller than in the measured structure from which it began. The calculation leaves out thermal and zero-point expansion."]}, "run_times": {"this_property": ["r²SCAN single point, 2 runs (36 atoms): 5 s (36 k-points) and 11 s (150 k-points) on 16 vCPUs (AMD EPYC).", "r²SCAN single point with band energies, 2 runs (36 atoms, 36 k-points): 8 s (bands at 60 k-points) and 10 s (bands at 126 k-points) on 16 vCPUs (AMD EPYC).", "r²SCAN+SOC single point with band energies (36 atoms, 36 k-points, with a search for the band edges over many further k-points): 15 s on 16 vCPUs (AMD EPYC).", "Together these used 13 vCPU-minutes."]}}